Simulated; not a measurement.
{"material": "YC₂ on AlGaAs₂(001)", "family": "metallic compounds on III–V and II–VI semiconductors", "design": {"semiconductor": "AlGaAs2", "face": "(001)", "contact": "YC2"}, "name": "YC₂ on AlGaAs₂(001)", "semiconductor": "AlGaAs2", "semiconductor_face": "(001)", "contact": "YC2", "contact_structure": "relaxed from COD 1532420", "contact_space_group": "I4/mmm", "spin": "none, so any magnetic order is left out", "terminating_element": null, "segregated_element": null, "method": "Periodic cells of alternating semiconductor and contact, each with two interfaces and its own orientation of the contact, which takes the strain. The learned potential PET-MAD chose each cell's endings and arrangement. Our DFT code then relaxed all but the semiconductor's middle in r²SCAN (PAW, 480 eV). A barrier joins r²SCAN's Fermi level to the bulk's HSE06 band edges through the electrostatic potential in that middle, with spin–orbit coupling in the valence edge. It and the interface energy are means of the cell's two interfaces. The interface energy is against the bulk semiconductor and the strained contact, whose strain energy is the learned potential's, at the chemical potentials given, which are in the middle of any range that is left free, and against the pure element for any added atoms. That with no reservoir has each cell at the potentials that favour it least, of those that the two crystals allow with the difference between the two mixed elements held as given. A relaxation has settled once its forces are under 0.12 eV/Å and the next step promises under 0.03 eV, or once they are under 0.35 eV/Å and two steps have gained under 0.03 eV.", "check_against_measurements": {"summary": "This method failed its comparison with measurements on such contacts. Against 47 published barriers of cleanly laid contacts on III–V crystals, nearly all pure metals and two on an antimony-covered face, it was 0.30 eV off (root mean square), and 0.19 eV too low on average. The difference between two contacts on one crystal was 0.22 eV off, which is worse than the 0.17 eV of predicting none, though the difference between two semiconductors under one metal did beat that. These compounds, the ordered alloys and interface energies are unchecked. So these values are this method's, and aren't known to be a real contact's.", "properties": {}}, "notes": ["with one cell, the barrier is that of the arrangement found, and another search could give a different one", "arsenic's chemical potential is against its layers as r²SCAN relaxed them, which lie much further apart than in grey arsenic", "every interface is clean and at 0 K; the search lets the outer 3 to 4 Å of each crystal mix, which for a reactive metal can take up most or all of the contact, as that may be only 11 Å thick", "the search is short and can miss the lowest arrangement, and the barriers have no image lowering or band bending", "the k-mesh is shifted to leave out the zone's centre, so states at a band's very edge aren't sampled; a negative barrier means that the Fermi level lies in the band, and its size is rough", "VASP supplied the band edges' small steps from the k-mesh to the true extrema, and the spin–orbit shift", "the two mixed elements' chemical potentials differ as the energies of formation of AlAs and GaAs do, or as nearly as the contact allows", "AlGaAs₂ is an ordered crystal, which stands for the alloy with equal parts", "a parent compound's calculated gap is 0.2 to 0.4 eV too narrow, so this crystal's is probably narrower than the real alloy's"], "caution": "Some of these results are doubtful; see the notes after them.", "electron_barrier_eV": 0.7, "hole_barrier_eV": 1.04, "hse06_band_gap_eV": 1.74, "interface_energy_J_per_m2": 0.39, "interface_energy_with_no_reservoir_J_per_m2": 1.24, "values_are": "means over the cells", "cells_without_a_result": 0, "barrier_standard_error_eV": 0.14, "barrier_standard_error_is": "from the 0.14 eV by which such a contact's cells usually scatter", "chemical_potentials_against_the_elements_eV": {"Al": -0.79, "Ga": -0.45, "As": -0.45, "Y": -0.67, "C": -0.34}, "cells": [{"contact_face": "(001)", "contact_strains_percent": [-2.3, -2.3], "area_angstrom2": 64.5, "formula": "C37Al16As36Ga16Y26", "electron_barrier_eV": 0.7, "hole_barrier_eV": 1.04, "interface_energy_J_per_m2": 0.39, "rough_electron_barriers_at_the_semiconductors_upper_and_lower_faces_from_the_field_in_its_middle_eV": [0.58, 0.83], "depth_of_the_deepest_atom_whose_bonding_differs_from_the_bulks_angstrom": 4.2, "k_mesh": [4, 4, 1], "largest_force_eV_per_angstrom": 0.034, "relaxation_settled": true, "thickest_mixed_layer_angstrom": 1.4, "contact_atoms": 63, "contact_atoms_over_3.6_angstrom_from_the_semiconductors": 46, "structure_from_the_learned_potential": {"lattice_angstrom": [[8.029, 0.0, 0.0], [0.0, 8.029, 0.0], [2.415, -3.001, 38.742]], "species": ["Y", "Y", "Y", "Y", "Y", "C", "C", "C", "C", "C", "C", "C", "C", "Y", "Y", "Y", "Y", "Y", "As", "As", "As", "As", "Al", "Al", "Al", "Al", "As", "As", "As", "As", "Ga", "Ga", "Ga", "Ga", "As", "As", "As", "As", "Al", "Al", "Al", "Al", "As", "As", "As", "As", "Ga", "Ga", "Ga", "Ga", "As", "As", "As", "As", "Al", "Al", "Al", "Al", "As", "As", "As", "As", "Ga", "Ga", "Ga", "Ga", "As", "As", "As", "As", "Al", "Al", "Al", "Al", "Ga", "As", "As", "As", "As", "Ga", "Ga", "Y", "Ga", "As", "As", "As", "As", "C", "Y", "Y", "Y", "C", "Y", "Y", "C", "C", "C", "C", "C", "C", "C", "Y", "Y", "Y", "Y", "Y", "C", "C", "C", "C", "C", "C", "C", "C", "C", "C", "Y", "Y", "Y", "Y", "Y", "C", "C", "C", "C", "C", "C", "C", "C", "C", "C"], "cartesian_positions_angstrom": [[1.626, 6.84, -16.476], [6.378, 5.222, -16.419], [4.857, 0.361, -15.854], [3.151, 3.66, -15.934], [-0.021, 2.02, -16.011], [2.443, 1.175, -15.61], [5.562, 2.864, -15.51], [7.3, 7.54, -15.525], [0.701, 4.538, -15.492], [3.991, 6.035, -15.389], [-0.0, 2.003, -13.565], [3.105, 3.722, -13.358], [4.902, 0.296, -13.326], [2.428, 1.368, -13.259], [5.549, 2.655, -13.191], [0.702, 4.186, -13.148], [7.307, 7.858, -13.16], [3.997, 6.023, -12.985], [6.374, 4.677, -11.505], [1.644, 7.388, -11.512], [5.109, 0.398, -11.31], [2.93, 3.603, -11.338], [5.95, 2.404, -10.003], [2.076, 1.608, -10.026], [2.038, 5.683, -9.892], [6.011, 6.384, -9.888], [8.033, 2.011, -8.674], [4.022, 6.026, -8.48], [0.007, 6.026, -8.5], [4.007, 2.014, -8.484], [7.994, 3.988, -7.129], [0.041, 0.035, -7.128], [4.049, 8.045, -7.059], [3.98, 4.01, -7.056], [6.07, -0.003, -5.675], [6.008, 3.994, -5.673], [2.026, 0.021, -5.671], [1.962, 4.018, -5.671], [6.022, 6.022, -4.256], [6.022, 2.007, -4.256], [2.007, 6.022, -4.256], [2.007, 2.007, -4.256], [0.0, 6.022, -2.844], [0.0, 2.007, -2.844], [4.015, 6.022, -2.844], [4.015, 2.007, -2.844], [0.0, 0.0, -1.422], [0.0, 4.015, -1.422], [4.015, 0.0, -1.422], [4.015, 4.015, -1.422], [6.022, 0.0, 0.0], [6.022, 4.015, 0.0], [2.007, 0.0, 0.0], [2.007, 4.015, 0.0], [6.022, 6.022, 1.411], [6.022, 2.007, 1.411], [2.007, 6.022, 1.411], [2.007, 2.007, 1.411], [0.0, 6.022, 2.822], [0.0, 2.007, 2.822], [4.015, 6.022, 2.822], [4.015, 2.007, 2.822], [0.0, 0.0, 4.245], [0.0, 4.015, 4.245], [4.015, 0.0, 4.245], [4.015, 4.015, 4.245], [6.029, 0.003, 5.652], [6.019, 3.999, 5.688], [2.004, -0.024, 5.638], [1.999, 4.019, 5.746], [6.029, 6.037, 7.045], [6.102, 1.978, 7.086], [2.011, 1.916, 7.086], [2.057, 6.092, 7.142], [1.05, 3.879, 8.843], [4.056, 1.917, 8.521], [0.002, 1.732, 8.567], [-0.063, 6.054, 8.591], [4.108, 6.13, 8.552], [3.321, 4.05, 9.541], [3.954, 8.025, 10.163], [6.633, 3.796, 10.489], [7.822, 6.548, 11.049], [6.037, 0.628, 11.55], [4.104, 3.444, 11.772], [0.639, 2.105, 11.82], [2.305, 7.041, 11.877], [7.133, 5.251, 12.399], [4.918, 6.117, 13.198], [1.496, 4.51, 13.23], [3.192, 1.401, 13.412], [5.614, 0.532, 13.493], [6.361, 2.94, 13.554], [-0.067, 7.867, 13.565], [3.922, 3.884, 13.672], [0.741, 2.188, 13.748], [4.827, 6.232, 15.647], [1.452, 4.752, 15.648], [3.2, 1.35, 15.775], [-0.004, 7.776, 15.861], [6.357, 3.052, 15.897], [0.778, 2.214, 16.183], [3.916, 3.857, 16.084], [5.622, 0.604, 16.36], [7.162, 5.427, 16.704], [2.377, 7.038, 16.624], [6.364, 3.025, 17.186], [3.202, 1.397, 17.064], [-0.024, 7.812, 17.16], [4.786, 6.254, 16.948], [1.527, 4.67, 16.947], [7.191, 5.428, 19.088], [3.98, 3.822, 18.601], [0.781, 2.221, 18.677], [5.592, 0.596, 18.904], [2.394, 7.022, 18.967], [-0.016, 7.826, 19.54], [4.784, 6.229, 19.412], [1.588, 4.62, 19.44], [6.409, 3.012, 19.599], [3.185, 1.408, 19.496], [7.219, 5.425, 20.382], [4.014, 3.81, 19.895], [0.776, 2.213, 19.97], [5.588, 0.612, 20.195], [2.391, 7.031, 20.259], [-0.037, 7.866, 21.946], [4.832, 6.226, 21.844], [1.634, 4.583, 21.92], [6.407, 3.013, 22.046], [3.178, 1.473, 21.954]]}, "structure_relaxed_in_r2scan": {"lattice_angstrom": [[8.029, 0.0, 0.0], [0.0, 8.029, 0.0], [2.39, -3.007, 38.761]], "species": ["Y", "Y", "Y", "Y", "Y", "C", "C", "C", "C", "C", "C", "C", "C", "Y", "Y", "Y", "Y", "Y", "As", "As", "As", "As", "Al", "Al", "Al", "Al", "As", "As", "As", "As", "Ga", "Ga", "Ga", "Ga", "As", "As", "As", "As", "Al", "Al", "Al", "Al", "As", "As", "As", "As", "Ga", "Ga", "Ga", "Ga", "As", "As", "As", "As", "Al", "Al", "Al", "Al", "As", "As", "As", "As", "Ga", "Ga", "Ga", "Ga", "As", "As", "As", "As", "Al", "Al", "Al", "Al", "Ga", "As", "As", "As", "As", "Ga", "Ga", "Y", "Ga", "As", "As", "As", "As", "C", "Y", "Y", "Y", "C", "Y", "Y", "C", "C", "C", "C", "C", "C", "C", "Y", "Y", "Y", "Y", "Y", "C", "C", "C", "C", "C", "C", "C", "C", "C", "C", "Y", "Y", "Y", "Y", "Y", "C", "C", "C", "C", "C", "C", "C", "C", "C", "C"], "cartesian_positions_angstrom": [[1.619, 6.842, -16.488], [6.391, 5.231, -16.4], [4.866, 0.378, -15.874], [3.131, 3.644, -15.982], [-0.025, 2.026, -16.023], [2.45, 1.165, -15.632], [5.552, 2.88, -15.535], [7.271, 7.59, -15.54], [0.731, 4.499, -15.503], [3.999, 6.031, -15.389], [0.009, 2.005, -13.551], [3.107, 3.7, -13.322], [4.918, 0.308, -13.311], [2.421, 1.37, -13.283], [5.575, 2.655, -13.22], [0.706, 4.199, -13.175], [7.334, 7.848, -13.192], [4.004, 6.024, -12.983], [6.394, 4.655, -11.48], [1.647, 7.405, -11.488], [5.142, 0.408, -11.312], [2.923, 3.595, -11.316], [5.969, 2.462, -10.027], [2.048, 1.56, -10.046], [2.012, 5.676, -9.906], [6.021, 6.37, -9.892], [8.028, 2.008, -8.666], [4.013, 6.022, -8.49], [0.005, 6.026, -8.484], [4.007, 2.006, -8.516], [7.999, 3.984, -7.123], [0.031, 0.035, -7.12], [4.045, 8.042, -7.073], [3.981, 4.001, -7.073], [6.058, -0.004, -5.672], [6.008, 3.993, -5.674], [2.022, 0.021, -5.672], [1.97, 4.019, -5.672], [6.022, 6.022, -4.256], [6.022, 2.007, -4.256], [2.007, 6.022, -4.256], [2.007, 2.007, -4.256], [0.0, 6.022, -2.844], [0.0, 2.007, -2.844], [4.015, 6.022, -2.844], [4.015, 2.007, -2.844], [0.0, 0.0, -1.422], [0.0, 4.015, -1.422], [4.015, 0.0, -1.422], [4.015, 4.015, -1.422], [6.022, 0.0, 0.0], [6.022, 4.015, 0.0], [2.007, 0.0, 0.0], [2.007, 4.015, 0.0], [6.022, 6.022, 1.411], [6.022, 2.007, 1.411], [2.007, 6.022, 1.411], [2.007, 2.007, 1.411], [0.0, 6.022, 2.822], [0.0, 2.007, 2.822], [4.015, 6.022, 2.822], [4.015, 2.007, 2.822], [0.0, 0.0, 4.245], [0.0, 4.015, 4.245], [4.015, 0.0, 4.245], [4.015, 4.015, 4.245], [6.027, -0.008, 5.647], [6.019, 3.991, 5.679], [1.999, -0.028, 5.635], [2.008, 4.018, 5.72], [6.041, 6.018, 7.059], [6.092, 1.971, 7.099], [2.002, 1.92, 7.089], [2.049, 6.079, 7.145], [1.036, 3.889, 8.864], [4.04, 1.873, 8.516], [-0.0, 1.717, 8.571], [-0.056, 6.089, 8.604], [4.097, 6.103, 8.528], [3.32, 4.022, 9.555], [3.928, 7.964, 10.161], [6.675, 3.791, 10.498], [7.729, 6.608, 11.057], [6.017, 0.657, 11.492], [4.152, 3.495, 11.778], [0.762, 2.185, 11.878], [2.319, 7.05, 11.865], [7.108, 5.243, 12.377], [4.928, 6.155, 13.224], [1.5, 4.58, 13.267], [3.213, 1.422, 13.42], [5.667, 0.587, 13.437], [6.381, 2.979, 13.574], [-0.046, 7.933, 13.564], [3.902, 3.901, 13.667], [0.747, 2.255, 13.803], [4.81, 6.266, 15.649], [1.469, 4.723, 15.671], [3.219, 1.388, 15.786], [0.003, 7.81, 15.86], [6.361, 3.08, 15.91], [0.794, 2.227, 16.194], [3.926, 3.882, 16.076], [5.648, 0.618, 16.405], [7.145, 5.431, 16.709], [2.371, 7.044, 16.66], [6.396, 3.016, 17.205], [3.207, 1.422, 17.08], [-0.023, 7.808, 17.169], [4.785, 6.297, 16.961], [1.535, 4.658, 16.973], [7.189, 5.424, 19.091], [4.005, 3.853, 18.605], [0.773, 2.212, 18.708], [5.585, 0.599, 18.921], [2.385, 7.03, 18.989], [-0.024, 7.812, 19.539], [4.773, 6.245, 19.412], [1.591, 4.631, 19.462], [6.402, 3.017, 19.608], [3.173, 1.405, 19.53], [7.189, 5.391, 20.388], [3.993, 3.817, 19.902], [0.769, 2.213, 20.0], [5.595, 0.642, 20.214], [2.381, 7.034, 20.287], [-0.055, 7.845, 21.935], [4.8, 6.251, 21.834], [1.608, 4.602, 21.915], [6.379, 2.998, 22.061], [3.157, 1.449, 21.951]]}}], "notes_on_the_results": {"notes": ["in cell 1 the two interfaces together are rich in the semiconductor's anions, as the search could choose among a face's endings and add atoms; a real contact with fewer to draw on could have another barrier", "the search could add or remove atoms at the chemical potentials given, as if from a reservoir, and the interface energy includes what that gained; had the two crystals been their only source, with pure elements left over or the alloy's proportions shifted, the same cells would give 1.24 J/m², or less if those elements reacted in turn", "along (001) this ordered alloy is a stack of pure planes, and the search tried only three of each face's four endings, so which parent compound's layer meets the contact, and a surplus of up to a plane, may come from that limit or from only a slight preference"]}, "run_times": ["structure search with the learned potential PET-MAD (131 atoms): 1,077 s on 16 vCPUs (AMD EPYC).", "r²SCAN relaxation in our DFT code (131 atoms): 231 s on 16 vCPUs (Intel Xeon).", "r²SCAN single point in our DFT code (131 atoms): 479 s on 16 vCPUs (AMD EPYC)."]}